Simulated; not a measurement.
{"material": "amorphous SiO₂/largely crystalline HfO₂ with an oxide layer of 50% B and 50% Dy", "family": "dipole layers between amorphous silica and largely crystalline hafnia", "design": {"dopant": "B", "codopant": "Dy", "share": 50}, "added_cations_1e14_per_cm2": {"B": 3.63, "Dy": 3.63}, "method": "Learned potentials made this structure. NEP89 quenched the two films, and PET-MAD relaxed them, and then, with every mass set to 25 u, melted the middle of the stack at 5000 K, held it at 3200 K for 4.5 ps, cooled it to 1400 K in 9 ps and then to 100 K, and relaxed it. r²SCAN in our DFT code at 500 eV (PAW, Γ point, dipole correction) then relaxed it for up to 12 steps, towards 0.12 eV/Å. Atoms tagged 0 stayed where the potentials put them, and those tagged 2 moved as one body. The undoped stacks' and crystalline oxides' values were calculated beforehand in our DFT code, with the same PAW files. A threshold shift is the vacuum step of a blank, which is the same stack with a layer of HfO₂, less this stack's. The learned potential is poor for open 4f shells, so it melted Y in place of Dy, and only the DFT relaxation tells the two apart. There Dy is trivalent, with its 4f electrons held in the core, so their levels are left out of the gap.", "check_against_measurements": "This method missed its check: for six elements, differences between mean shifts were 0.32 V off, where 0.25 was allowed and predicting no change gives 0.44. That supports a large change's direction, and not its size. The other quantities are unchecked. No measured shift was compared for B. Measured with Dy alone, in other stacks: about −0.25 V from a 1 nm cap, of which an unknown share reached the interface (Van Elshocht et al., Journal of Vacuum Science and Technology B 27, 209, 2009).", "limits": "There is no silicon channel, gate metal or fixed charge, and the layer was put at the interface by hand. The potentials have no explicit long-range electrostatics. PET-MAD's energies favour large dipoles more than r²SCAN's do, so it probably exaggerates differences between layers. The slab's free faces can set its gap. The melt's height is fixed by an assumed volume for each oxide, which the added thickness mostly repeats.", "note": "This is one small glass. Its step scatters from glass to glass by 0.6 to 1.2 V, depending on the layer, so only the mean of many is a prediction. A state's shares are as our DFT code divides it among the atoms, and another division would give other shares.", "caution": "Some of these results are doubtful; see the notes after them.", "zero_of_the_shifts": "The blank only adds HfO₂ to HfO₂, which should shift nothing, yet its vacuum step lies 0.26 ± 0.05 V from that of the stack with no layer, for an unknown cause. So the zero of these shifts is unsure by about that much, and those from the blank were mostly more negative than the measured ones.", "threshold_shift_of_all_cells_V": {"mean": -0.361, "standard_error": 0.077, "cells": 128, "mean_from_the_stack_with_no_layer": -0.097}, "r2SCAN": {"vacuum_step_hafnia_less_silica_eV": -0.801, "slab_gap_eV": 4.489, "highest_filled_state_shares": {"O": 0.95, "Si": 0.0, "Hf": 0.05, "B": 0.0, "Dy": 0.0}, "lowest_empty_state_shares": {"O": 0.41, "Si": 0.0, "Hf": 0.58, "B": 0.0, "Dy": 0.01}, "threshold_shift_V": 0.004, "largest_force_left_eV_per_angstrom": 0.091, "dopants": {"B": {"effective_coordination_number": 2.97, "oxygen_bond_angstrom": 1.377, "share_of_its_oxygens_on_Si": 0.09, "share_of_its_oxygens_on_Hf": 0.82}, "Dy": {"effective_coordination_number": 5.79, "oxygen_bond_angstrom": 2.265, "share_of_its_oxygens_on_Si": 0.24, "share_of_its_oxygens_on_Hf": 0.76}}, "Si_O_Si_bridges": 44, "oxygens_on_one_Si": 8, "O_O_bonds": 0}, "structure_from_the_learned_potentials": {"cell_angstrom": [10.5, 10.5, 29.0], "elements": "O Si O O Si O O O Si O O O Si Si O O Si O O Si Si Si O O O O O O O Si Si O O Si O Si Si O Si O O O O O O O Si O O Si O Si O Si O Si O O O Si O O O Si O O Si Si O O O O O O Hf O O Hf O Hf O Hf O O Hf O O O O O O Hf O O Hf Hf O O Hf O Hf O O O O O O Hf Hf Hf O Hf O Hf Hf O Hf O O O O Hf O O O Hf Hf O O Hf O O O Hf O O Hf O O O Hf O O O O O O B O O Dy Dy O B O B Dy O O Dy O O B O", "tags": "11101001111001111000000001101101110011010000100011111010011010010000101122212222121121212211212111112211211111222112112211221221122212111222122111111111111111111111", "positions_angstrom": [[0.988, 7.231, 18.151], [10.324, 7.523, 11.542], [5.921, 6.085, 9.24], [5.727, 4.44, 7.426], [8.527, 6.708, 16.688], [9.86, 3.636, 6.026], [4.069, 10.345, 7.765], [7.257, 7.891, 10.354], [1.272, 3.35, 10.922], [6.897, 3.804, 9.763], [2.443, 5.173, 14.891], [3.89, 1.062, 5.423], [5.192, 7.603, 6.211], [6.079, 0.697, 12.254], [1.041, 4.549, 9.856], [3.16, 5.91, 9.346], [1.546, 6.029, 9.422], [2.062, 2.992, 5.775], [9.553, 6.292, 6.184], [6.739, 4.906, 8.584], [4.602, 10.347, 6.22], [10.162, 10.208, 6.652], [0.714, 2.523, 7.963], [4.682, 3.587, 5.338], [3.867, 2.398, 7.681], [10.056, 9.761, 15.052], [2.857, 3.098, 11.237], [0.279, 1.008, 5.855], [8.808, 2.053, 9.313], [8.431, 8.549, 9.523], [3.622, 2.554, 6.062], [1.098, 7.115, 10.576], [4.555, 1.384, 12.248], [5.909, 8.113, 11.239], [6.201, 0.14, 6.387], [4.479, 6.776, 9.054], [0.139, 8.267, 14.724], [0.597, 1.955, 10.4], [4.22, 1.172, 8.707], [3.059, 0.856, 9.864], [7.399, 4.626, 5.45], [4.439, 8.884, 5.513], [8.222, 4.952, 7.898], [5.248, 6.187, 5.416], [5.139, 1.913, 9.814], [1.017, 6.368, 7.892], [5.783, 4.693, 5.834], [9.318, 7.638, 8.52], [8.662, 5.194, 17.363], [9.618, 4.611, 12.378], [9.944, 7.036, 15.66], [3.838, 1.856, 10.901], [6.38, 0.863, 13.82], [8.778, 4.847, 6.351], [5.951, 9.688, 11.718], [7.301, 9.563, 6.89], [8.658, 9.953, 6.111], [8.725, 3.598, 11.506], [0.117, 7.982, 13.106], [10.303, 7.266, 7.276], [7.155, 1.558, 11.373], [10.142, 0.188, 8.206], [4.367, 7.405, 7.581], [7.862, 2.716, 10.469], [7.586, 9.566, 8.493], [0.325, 8.695, 6.622], [10.347, 1.604, 8.974], [0.586, 2.57, 6.347], [9.514, 6.108, 11.701], [6.732, 8.081, 6.488], [9.542, 8.746, 10.765], [4.622, 7.929, 10.219], [8.808, 9.441, 21.647], [5.308, 6.718, 21.846], [1.809, 8.193, 23.232], [1.904, 2.39, 17.77], [3.55, 1.797, 23.656], [0.055, 0.356, 22.126], [5.301, 4.189, 21.65], [0.055, 5.605, 22.133], [0.151, 2.994, 19.634], [5.31, 8.192, 23.237], [3.603, 5.293, 20.074], [4.44, 9.857, 17.676], [7.056, 0.354, 22.133], [2.388, 5.066, 17.839], [7.054, 1.794, 23.661], [3.531, 2.748, 19.74], [0.058, 9.488, 23.599], [1.806, 6.718, 21.844], [8.613, 7.731, 17.883], [8.758, 4.246, 19.375], [1.805, 1.469, 21.84], [3.351, 7.97, 19.559], [8.802, 2.941, 23.237], [1.361, 6.05, 16.393], [3.424, 0.056, 19.976], [3.52, 7.106, 16.621], [7.361, 1.364, 18.274], [7.353, 6.793, 15.627], [1.803, 2.94, 23.233], [7.061, 9.488, 23.609], [5.397, 1.971, 18.329], [6.866, 10.332, 19.716], [3.558, 7.048, 23.656], [4.654, 6.015, 14.816], [8.985, 0.172, 18.013], [5.464, 3.697, 19.61], [1.754, 9.148, 19.532], [5.668, 2.142, 15.131], [0.055, 1.794, 23.657], [3.556, 5.605, 22.131], [8.807, 6.719, 21.845], [3.085, 9.669, 16.024], [1.968, 3.944, 19.466], [8.805, 1.471, 21.844], [4.198, 6.334, 18.425], [1.829, 10.223, 17.753], [3.56, 9.491, 23.608], [0.059, 7.046, 23.66], [8.953, 2.712, 17.921], [5.091, 9.172, 19.477], [5.313, 9.439, 21.651], [5.306, 1.467, 21.847], [7.121, 5.236, 20.033], [8.809, 8.192, 23.234], [7.055, 5.604, 22.134], [0.077, 5.581, 19.774], [0.409, 4.298, 16.1], [3.555, 0.355, 22.13], [7.046, 4.237, 23.611], [1.812, 9.44, 21.646], [0.126, 7.94, 20.123], [5.302, 2.942, 23.236], [7.32, 2.765, 19.749], [0.23, 0.15, 19.919], [0.073, 1.427, 18.286], [8.797, 4.191, 21.653], [7.06, 7.044, 23.662], [1.803, 4.189, 21.65], [3.566, 1.234, 18.264], [0.048, 4.236, 23.607], [3.551, 4.24, 23.608], [1.692, 0.374, 14.97], [5.773, 7.521, 18.799], [5.984, 7.064, 12.429], [9.017, 4.742, 13.851], [4.214, 7.24, 15.415], [7.144, 1.709, 16.335], [5.278, 4.749, 17.999], [8.776, 9.078, 19.432], [1.967, 2.81, 15.548], [6.756, 3.739, 14.749], [0.348, 0.366, 15.291], [1.617, 8.132, 15.379], [3.772, 4.919, 14.828], [8.796, 3.452, 15.778], [4.095, 3.597, 14.822], [3.842, 1.21, 16.058], [6.863, 5.775, 13.882], [10.401, 1.54, 15.885], [4.348, 8.485, 14.943], [0.354, 6.868, 19.298], [0.618, 3.909, 12.325]]}, "structure_after_r2SCAN": {"cell_angstrom": [10.5, 10.5, 29.0], "elements": "O Si O O Si O O O Si O O O Si Si O O Si O O Si Si Si O O O O O O O Si Si O O Si O Si Si O Si O O O O O O O Si O O Si O Si O Si O Si O O O Si O O O Si O O Si Si O O O O O O Hf O O Hf O Hf O Hf O O Hf O O O O O O Hf O O Hf Hf O O Hf O Hf O O O O O O Hf Hf Hf O Hf O Hf Hf O Hf O O O O Hf O O O Hf Hf O O Hf O O O Hf O O Hf O O O Hf O O O O O O B O O Dy Dy O B O B Dy O O Dy O O B O", "tags": "11101001111001111000000001101101110011010000100011111010011010010000101122212222121121212211212111112211211111222112112211221221122212111222122111111111111111111111", "positions_angstrom": [[1.288, 7.274, 17.884], [10.383, 7.559, 11.416], [5.929, 6.096, 9.226], [5.727, 4.44, 7.426], [8.733, 6.709, 16.492], [9.86, 3.636, 6.026], [4.069, 10.345, 7.765], [7.276, 7.884, 10.325], [1.314, 3.346, 10.88], [6.898, 3.814, 9.766], [2.64, 5.248, 14.577], [3.89, 1.062, 5.423], [5.192, 7.603, 6.211], [6.136, 0.693, 12.2], [1.071, 4.54, 9.814], [3.19, 5.867, 9.316], [1.583, 6.018, 9.386], [2.062, 2.992, 5.775], [9.553, 6.292, 6.184], [6.739, 4.906, 8.584], [4.602, 10.347, 6.22], [10.162, 10.208, 6.652], [0.714, 2.523, 7.963], [4.682, 3.587, 5.338], [3.867, 2.398, 7.681], [10.246, 9.826, 14.833], [2.894, 3.093, 11.212], [0.279, 1.008, 5.855], [8.82, 2.079, 9.286], [8.438, 8.56, 9.505], [3.622, 2.554, 6.062], [1.169, 7.157, 10.482], [4.616, 1.4, 12.235], [5.917, 8.132, 11.189], [6.201, 0.14, 6.387], [4.479, 6.776, 9.054], [0.299, 8.317, 14.546], [0.617, 1.948, 10.39], [4.22, 1.172, 8.707], [3.083, 0.849, 9.88], [7.399, 4.626, 5.45], [4.439, 8.884, 5.513], [8.222, 4.952, 7.898], [5.248, 6.187, 5.416], [5.164, 1.914, 9.79], [1.017, 6.368, 7.892], [5.783, 4.693, 5.834], [9.318, 7.638, 8.52], [8.855, 5.162, 17.063], [9.693, 4.679, 12.268], [10.132, 7.088, 15.48], [3.885, 1.855, 10.893], [6.477, 0.816, 13.751], [8.778, 4.847, 6.351], [5.965, 9.718, 11.607], [7.301, 9.563, 6.89], [8.658, 9.953, 6.111], [8.766, 3.632, 11.472], [0.217, 7.992, 12.951], [10.303, 7.266, 7.276], [7.206, 1.569, 11.334], [10.142, 0.188, 8.206], [4.367, 7.405, 7.581], [7.891, 2.742, 10.452], [7.586, 9.566, 8.493], [0.325, 8.695, 6.622], [10.347, 1.604, 8.974], [0.586, 2.57, 6.347], [9.574, 6.136, 11.516], [6.732, 8.081, 6.488], [9.568, 8.798, 10.705], [4.612, 7.937, 10.198], [9.092, 9.425, 21.322], [5.592, 6.703, 21.522], [2.093, 8.177, 22.907], [2.144, 2.415, 17.484], [3.834, 1.781, 23.331], [0.339, 0.34, 21.801], [5.585, 4.173, 21.325], [0.339, 5.589, 21.808], [0.431, 2.984, 19.366], [5.594, 8.176, 22.912], [3.907, 5.276, 19.736], [4.706, 9.88, 17.346], [7.34, 0.339, 21.808], [2.649, 5.08, 17.511], [7.338, 1.778, 23.336], [3.795, 2.751, 19.423], [0.342, 9.472, 23.274], [2.09, 6.702, 21.52], [8.93, 7.613, 17.763], [9.015, 4.24, 19.094], [2.089, 1.453, 21.515], [3.648, 7.964, 19.269], [9.086, 2.925, 22.912], [1.586, 6.091, 16.116], [3.705, 0.048, 19.654], [3.711, 7.197, 16.345], [7.628, 1.375, 17.98], [7.53, 6.913, 15.482], [2.086, 2.924, 22.909], [7.345, 9.472, 23.285], [5.655, 2.002, 17.96], [7.138, 10.333, 19.396], [3.842, 7.032, 23.331], [4.86, 6.045, 14.627], [9.253, 0.187, 17.692], [5.713, 3.719, 19.276], [2.038, 9.118, 19.22], [5.865, 2.21, 14.993], [0.338, 1.778, 23.332], [3.84, 5.589, 21.806], [9.091, 6.703, 21.52], [3.297, 9.711, 15.722], [2.23, 3.951, 19.147], [9.089, 1.456, 21.519], [4.46, 6.348, 18.094], [2.094, 10.23, 17.446], [3.844, 9.475, 23.283], [0.343, 7.03, 23.336], [9.229, 2.716, 17.661], [5.371, 9.168, 19.136], [5.597, 9.423, 21.326], [5.59, 1.452, 21.522], [7.376, 5.231, 19.707], [9.093, 8.176, 22.909], [7.339, 5.588, 21.81], [0.359, 5.582, 19.442], [0.637, 4.339, 15.843], [3.839, 0.339, 21.805], [7.33, 4.221, 23.286], [2.096, 9.424, 21.322], [0.4, 7.938, 19.859], [5.586, 2.927, 22.911], [7.559, 2.763, 19.451], [0.506, 0.13, 19.598], [0.336, 1.441, 18.003], [9.08, 4.175, 21.328], [7.344, 7.029, 23.337], [2.086, 4.174, 21.326], [3.823, 1.252, 17.966], [0.332, 4.221, 23.282], [3.835, 4.224, 23.283], [1.893, 0.429, 14.657], [6.038, 7.534, 18.415], [6.011, 7.093, 12.369], [9.168, 4.908, 13.746], [4.407, 7.297, 15.142], [7.452, 1.788, 16.057], [5.531, 4.756, 17.646], [9.085, 9.13, 19.139], [2.18, 2.854, 15.284], [6.942, 3.764, 14.476], [0.56, 0.428, 15.007], [1.801, 8.191, 15.123], [3.965, 4.97, 14.592], [9.025, 3.466, 15.532], [4.286, 3.651, 14.632], [4.021, 1.26, 15.79], [7.023, 5.842, 13.766], [10.629, 1.608, 15.596], [4.538, 8.518, 14.621], [0.614, 6.887, 19.01], [0.667, 3.928, 12.269]]}, "notes_on_the_results": {"known_limit": "Where our DFT code holds a lanthanide's 4f shell in the core, it uses pslibrary's PAW files with an added f projector. That projector was set by agreement with VASP, so a repeat in VASP isn't wholly independent. "}, "run_times": ["melt and quench of 2 cells with the learned potential PET-MAD, 64 runs (164 atoms): 2,063 to 5,415 s each on 4 vCPUs (AMD EPYC, Intel Xeon).", "r²SCAN relaxation in our DFT code, 128 runs (164 atoms): 121 to 945 s each on 16 vCPUs (AMD EPYC, Intel Xeon).", "HSE06 single point in our DFT code, 4 runs (164 atoms): 488 to 1,310 s each on 16 vCPUs (AMD EPYC, Intel Xeon)."]}